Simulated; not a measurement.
{"film": "Mo", "face": "Mo(110)", "precursor": "Mo(CH2CHCH2)4", "co_reactants": ["O2", "H2"], "about": "A calculated cycle of thermal atomic layer deposition (ALD), in growth on one face of the film itself, so it says nothing of nucleation on another material. Its values are calculated, and use a measurement only where they say so. The precursor and the process may never have been tried, and volatility wasn't calculated. * marks an adsorbed species, (g) a gas and (s) a solid. Formulas show which atoms are joined, and no multiple bonds.", "caveat": "In rev-vdW-DF2's tests of this slab with Cl, CO and an adatom, a finer k-mesh than the energies' moved an energy of adsorption by up to 0.03 eV (1.5%), a wider cell (where the site was the same) by 0.02 eV (0.8%), and more held layers by 0.02 eV (0.9%), where the percentages are of those energies' mean size.", "series": ["Thermal ALD on Mo(110) with O2 and then H2, in which the metal's precursor changes", "Thermal ALD on Mo(110) from Mo(CH2CHCH2)4, in which the co-reactant changes", "Thermal ALD from Mo(CH2CHCH2)4 and O2 and then H2, in which the film or its face changes"], "conditions": "Mo(CH2CHCH2)4 at 10 Pa for 2 s, then O2 at 100 Pa for 10 s, then H2 at 100 Pa for 10 s, each followed by 5 s in vacuum.", "method": {"slab": "The slab was cut from the crystal at rev-vdW-DF2's lattice (a = 3.149 Å), and is 6.7 Å thick, with its lowest 50% of atoms held.", "dft": "Plane-wave PAW DFT in our DFT code. Each adsorbed fragment and each step was calculated alone on a slab about 11 to 14 Å wide. Learned potentials proposed poses and paths, and rev-vdW-DF2 gave the structures and the adsorbates' harmonic vibrations. r²SCAN+rVV10, optB88-vdW and RPBE are single points on those. optB88-vdW is close kin to rev-vdW-DF2, so their agreement shows little. RPBE has no dispersion, and can leave a molecule unbound on those structures, which acts as a false barrier to its landing, so its kinetics means little for bulky precursors.", "network": "The steps were listed by rule: the loss of each ligand, the scissions of small fragments, chosen transfers of H and of ligands, and the ways to volatile products. A step outside that list may be faster. A metal complex or silane that any of our cycles doses is taken only in the pose in which it lands, even where a step makes it on the face. Some have a form that is lower by 0.2 to about 2 eV, so such a step can be far too slow. A larger ligand breaks down only by the one or two routes that a rough search with the learned potential PET-MAD found easiest, and takes H in one order. That choice matters: for one Ru precursor, adding other cycles' carbon fragments cut the growth 7 to 600 times, and the precursor's own deposition thousands of times.", "rates": "Harmonic transition-state theory, on the adsorbates' own modes less a saddle's lowest, with those under 50 cm⁻¹ raised to that, and ideal gases with their full entropy. There's no tunnelling, and equivalent paths count once. Diffusion and a molecule's landing in its adsorbed state are assumed to have no barrier. An atom joins or leaves a solid, with no barrier, as a bare adatom. On a flat face a lone one usually lies well above the solid, so the last ligand may leave more easily at a real step or island. A metal atom can also do so with one of the face's O, as at a kink, and in a further run with one halogen. Either can give etching, which may or may not be real. Where DFT's layers of a compound film's own elements, or of Al or Zn, gather into islands, atoms also pass straight between those and the solids, which can speed etching as well as growth, though a step's values are a lone adatom's. Other atoms first have to leave theirs.", "simulation": "Our own mean-field rate equations, with 15 sites a nm² and nothing fitted to measurements, ran from the clean face for up to 100 cycles. Residues can go on building up for thousands, so even a growth that isn't marked as still changing may later fall, or stop. By-products never return, one with a metal, Si or B but no C or H leaves no faster than its vapour pressure in that functional allows (where it isn't also a reactant, and the calculated solids and 100 Pa of O2 can make it up; RPBE's is often many powers of ten above the others', and can give false etching), and the face keeps its structure. In a cycle, residues stay on top and block the face, and a solid that their chemical potentials favour is only noted. The precursor was also run by itself, on the steps that all its cycles on this face share, and once more with its metal's carbides, nitrides, oxides and phosphides free to grow and one atomic layer of the film within reach. Any carbon of its own can also become graphite, with no barrier, in a third such run, and in no other. In those three its own O, and its N except on a nitride, are crowded as its other fragments are. No other solid has a surface of its own, so the model can miss the growth of an oxide that ends a real window. The cycles ended sooner only where they repeated exactly, or were very slow to integrate. Any others are marked as still changing if their deposit varied by over 5% plus 0.005 atoms a nm² in the last 30, unless they swing. A swing's mean can depend on the time steps. Bare foreign adatoms that are under 1e-20 a site name no solid, unless the face also holds islands of them, or bare carbon chains.", "crowding": "A fragment's binding weakens as in DFT's layers of it, or of one with the same two or more atoms other than H, and steeply beyond the densest, which a small cell can make too sharp for a large ligand. Any other, and NH3, is raised by the layer's spreading pressure times its van der Waals footprint, and if it's volatile by at most its binding. Any attraction in DFT's layers is left out, unless single atoms gather into islands. A gas with a calculated vapour pressure counts as volatile above 1e-4 Pa, a sharp switch that can itself start or stop the growth. Only this cycle's own layers lend their curves, so another cycle on this face may crowd the same fragment differently. A molecule that may lie on top of the layer takes almost no room, so one that evaporates slowly can pile up past a layer. A metal complex's saddle is raised as its reactants are, and any other by the mean of its two sides. There are no hydrogen bonds between unlike species, so NH3 and H2O are hindered too much. In 5678 of our rev-vdW-DF2 calculations of a fragment or a saddle in a layer of another, made after this rule was chosen, the mean rise was 0.52 eV, and 0.80 eV by this rule, whose mean error was 0.50 eV (77% of the rises' mean size). 40% of those layers were of O, CO, Cl or F, and 75% on pure metals. A full layer can jam, since a step's products need their whole size in it, which can give a false lack of growth. Growth can be very sensitive to those sizes: making one residue 7% smaller cut one cycle's a hundredfold, and giving fragments that differ only in H their own sizes, in place of one, moved some onsets by over 200 K, in several functionals alike. The model also assumes that H crowds only H, that bare metal atoms crowd only each other, that a co-reactant's own O, N, halogen, Si, B, Al or Zn species crowd only each other (but for O beside a halide or oxide precursor), and that all the rest crowd each other. In DFT's layers those groups do crowd each other. The assumption stands in for a real layer's defects and for reactions on top of it, so the groups' amounts can add up to more than a real face holds. One further run has a single group. Where a layer was calculated in two cells, and its lone fragment binds more strongly in the wider one than in the narrower, that gain is left out, as is any smaller repulsion."}, "checks_against_measurements": ["This model missed our pass mark against published processes (70% of each outcome right, and temperatures within 50 K, better than guessing their median and 75% in order). So did an earlier version, whose cases guided its changes. It ran at its own doses, on flat faces, and is fitted to no case, but wasn't built blind to any. Growth counted, self-limited or not, at any temperature that the paper tried, unless one foreign solid stayed favoured. The figures are rev-vdW-DF2's. Its new cases are too few for a pass. Of 6 processes that grew the metal, it grew it in 3, but all of those are just old cases with one more dose. In 6 that grew an oxide or a nitride, it grew no metal, but nothing else either. For 7 precursors, its temperatures of decomposition were a mean 219 K from the published ones (42% of the absolute temperature; +162 K with its sign), or 120 K (23%; +40 K) if their carbon can become graphite, against 85 K for guessing their median. Many of the published ones are only upper bounds, and one is disputed. On the old cases, which are no test of the changes, it grew the metal in 19 of the 24 that did (RPBE in 4, and rev-vdW-DF2 in 2 if every adsorbate crowds every other), and wrongly in 3 of the 11 that didn't. It was off by 78 K (16%; +58 K) in 18 lowest reported temperatures of growth, against 47 K for guessing, and by 267 K (50%; +255 K) in 8 of decomposition, or 126 K (24%; +37 K) with graphite, against 86 K. Temperatures outside 50 to 650 °C count as those ends, and without graphite 9 of the 15 precursors didn't decompose below 650 °C. Most of the processes that grew the metal burn the ligands of Ru, Rh or Ir, and none confirms the model's growth from a chloride, or of a silicide or an aluminide.", "Against the tabulated enthalpies of 26 whole reactions of 12 precursors (halides, carbonyls and RuO₄), for each molecule of precursor, the mean absolute error was 1.57 eV (47% of the mean size) in rev-vdW-DF2, 1.59 (47%) in r²SCAN+rVV10, 1.94 (57%) in optB88-vdW and 1.76 (52%) in RPBE. Every one was too far uphill in every method, so the methods' spread doesn't show this error. VASP repeated three of them in all but RPBE, and was a further 0.05 to 0.36 eV uphill (2% to 13% of the error). In rev-vdW-DF2, 93 differences between them of over 0.3 eV (5.1 on average) were 15% off, and 95% had the right sign. So rev-vdW-DF2 missed our pass mark (0.5 eV and 15%). For 3 that burn two precursors' ligands, the mean absolute error was 5.53 eV (8.9% of the mean size) in rev-vdW-DF2, 4.46 (7.1%) in r²SCAN+rVV10, 5.67 (9.1%) in optB88-vdW and 4.88 (7.8%) in RPBE. So rev-vdW-DF2 missed our pass mark (the same).", "Against 15 barriers of small molecules on Ru, Rh, Ir and NiAl, derived from measurements (three are those of functionals that match molecular beams, one of them RPBE), the mean absolute error was 0.41 eV (46% of the mean size) in rev-vdW-DF2, 0.50 (55%) in r²SCAN+rVV10, 0.35 (39%) in optB88-vdW and 0.16 (18%) in RPBE. On average rev-vdW-DF2 put the 7 from the gas 0.56 eV (77%) too low, the 5 splittings on the surface 0.29 eV (31%) too low and the 3 recombinations 0.28 eV (22%) too high. In rev-vdW-DF2, 29 differences between them of over 0.2 eV (0.87 on average) were 58% off, and 86% had the right sign. So rev-vdW-DF2 missed our pass mark (0.2 eV and 25%, with differences under 50% off and 85% right in sign). RPBE met it. Trends between faces are barely tested. No measured case had a halogen, a precursor or a large ligand, or was on Mo or a silicide.", "Against 9 binding energies of H, O and small molecules on Ru, Rh and Ir, derived from measurements, the mean absolute error was 0.33 eV (29% of the mean size) in rev-vdW-DF2, 0.49 (43%) in r²SCAN+rVV10, 0.33 (29%) in optB88-vdW and 0.29 (25%) in RPBE. In rev-vdW-DF2, all of them were too strong. RPBE's error is mostly that of NH₃ and two alkanes, which it binds too weakly or not at all. In rev-vdW-DF2, 7 differences between them of over 0.2 eV (0.61 on average) were 25% off, and 100% had the right sign. So rev-vdW-DF2 missed our pass mark (0.2 eV and 25%, with differences under 50% off and 85% right in sign). Trends between faces are barely tested. No measured case had a halogen, a precursor or a large ligand, or was on Mo or a compound."], "this_network": {"fragments": 56, "steps": {"with a saddle": 103, "with no saddle on their lowest proposed path": 1, "with an estimated top": 8, "left out for want of a value": 2}, "layers": 11, "left_out": ["Mo(CH2CHCH2)2* + H* → Mo(CH2CHCH2)* + CH3CHCH2*", "Mo(CH2CHCH2)2* + O* → Mo(CH2CHCH2)(CH2CHCH)* + OH*"]}, "how_steps_are_given": "Each functional's list is the reaction energy and the barrier (electronic, in eV), and log10 of the rate constant per second at 200, 300 and 400 °C. All are for the bare face, and count from reactants that lie apart, so crowding changes them. A rate is the constant times each reactant's coverage, and a landing's is for one site at its dose's pressure. The bonds and the prefactor are rev-vdW-DF2's, and the prefactor goes with the electronic barrier at 300 °C. The lists of fastest steps rank only scissions, chosen transfers and desorption, and not additions or most other reverse steps, which may be faster.", "cycle": {"simulation": "rev-vdW-DF2's at 375 °C", "outcome": "self-limited growth", "its last cycle's balance for each Mo atom, to two figures, without traces but with side reactions, which an endless supply of gas can make huge": "Mo(CH2CHCH2)4(g) + 12 O2(g) → Mo(s) + 12 CO2(g) + 0.062 CO(g) + 9 H2(g) + H2O(g)", "route": "One closed route along that cycle's net flows, for one unit of Mo. Others run beside it, so its net reaction needn't be the balance. On balance this route takes up no H2.", "net": {"reaction": "Mo(CH2CHCH2)4(g) + 12 O2(g) → Mo(s) + 12 CO2(g) + 10 H2(g)", "electronic energy, and free energy at 200, 300 and 400 °C with each gas at 1 bar, in eV": {"rev-vdW-DF2": [-47.84, -54.41, -55.47, -56.56], "r²SCAN+rVV10": [-46.57, -53.14, -54.2, -55.29], "optB88-vdW": [-48.01, -54.58, -55.64, -56.73], "RPBE": [-47.94, -54.51, -55.57, -56.66]}, "agreement": "The functionals agree on the sign at 300 °C, where they differ by up to 1.44 eV, or 3% of its mean size.", "by_other_methods": {"about": "Enthalpy at 298 K, partly from measurement. The gases and the solid's free atoms are in each method, in Gaussians, with rev-vdW-DF2's vibrations. The atoms condense by their elements' measured enthalpies of sublimation (CRC Handbook, 2000), and a compound forms from its elements in rev-vdW-DF2. It has no spin–orbit coupling, whose lowering of a heavy atom would put deposition further downhill. No rate or simulation uses it. Against the tabulated enthalpies of 12 reductions of gaseous halides and oxides by H₂, the mean absolute error was 0.46 eV (20% of the mean size) in ωB97M-V, 0.55 (23%) in ωB97M(2) and 0.35 (15%) in CCSD(T). So ωB97M-V missed our pass mark (0.5 eV and 15%). On the 26 reactions by which the slabs' methods were checked, the mean absolute error was 0.72 eV (21% of the mean size) in ωB97M-V, 0.85 (25%) in ωB97M(2) and 0.32 (9.4%) in CCSD(T). On the 3 that burn ligands, the mean absolute error was 1.68 eV (2.7% of the mean size) in ωB97M-V, 1.68 (2.7%) in ωB97M(2) and 0.32 (2.1%) in CCSD(T) (on the 1 that gave a value). No scored case had Rh or Ir.", "enthalpy_at_25_°C_eV": {"CCSD(T)": -51.82, "ωB97M-V": -51.31, "ωB97M(2)": -51.05}}}, "doses": [{"dose": "Mo(CH2CHCH2)4", "sum": "Mo(CH2CHCH2)4(g) → Mo(s) + 10 H2(g) + 6 C2*", "steps": [{"step": "Mo(CH2CHCH2)4(g) → Mo(CH2CHCH2)4*", "rev-vdW-DF2": [-2.42, 0.0, 3.7, 3.7, 3.6], "r²SCAN+rVV10": [-2.95, 0.0, 3.7, 3.7, 3.6], "optB88-vdW": [-2.16, 0.0, 3.7, 3.7, 3.6], "RPBE": [-0.26, 0.0, 3.7, 3.7, 3.6]}, {"step": "Mo(CH2CHCH2)4* → Mo(CH2CHCH2)3(CH2CHCH)* + H*", "rev-vdW-DF2": [-4.42, 0.53, 7.9, 8.7, 9.4], "r²SCAN+rVV10": [-4.67, 0.66, 6.5, 7.6, 8.4], "optB88-vdW": [-4.1, 0.61, 7.1, 8.1, 8.8], "RPBE": [-3.17, 0.92, 3.7, 5.3, 6.4], "bonds_at_the_saddle": "C–H 1.31 Å", "log10_prefactor": 13.4}, {"step": "Mo(CH2CHCH2)3(CH2CHCH)* → Mo(CH2CHCH2)3* + CH2CHCH*", "note": "Its top isn't a converged saddle, but is held where a learned potential's was.", "rev-vdW-DF2": [-0.34, 1.57, -2.0, 0.9, 3.0], "r²SCAN+rVV10": [-0.36, 1.68, -3.2, 0.0, 2.2], "optB88-vdW": [-0.35, 1.44, -0.6, 2.1, 4.0], "RPBE": [-0.66, 1.12, 2.8, 4.9, 6.4], "log10_prefactor": 14.7}, {"step": "Mo(CH2CHCH2)3* → Mo(CH2CHCH2)2* + CH2CHCH2*", "rev-vdW-DF2": [-1.26, 0.07, 12.2, 12.3, 12.4], "r²SCAN+rVV10": [-1.43, 0.07, 12.2, 12.3, 12.4], "optB88-vdW": [-1.13, 0.08, 12.1, 12.2, 12.3], "RPBE": [-1.07, 0.09, 12.0, 12.1, 12.2], "bonds_at_the_saddle": "Mo–C 2.65 Å", "log10_prefactor": 12.9}, {"step": "Mo(CH2CHCH2)2* → Mo(CH2CHCH2)(CH2CHCH)* + H*", "rev-vdW-DF2": [-0.03, 0.62, 7.9, 8.9, 9.6], "r²SCAN+rVV10": [-0.04, 0.68, 7.3, 8.4, 9.1], "optB88-vdW": [-0.09, 0.65, 7.6, 8.7, 9.4], "RPBE": [-0.26, 0.66, 7.5, 8.6, 9.3], "bonds_at_the_saddle": "C–H 1.68 Å", "log10_prefactor": 14.3}, {"step": "Mo(CH2CHCH2)(CH2CHCH)* → Mo(CH2CHCH2)* + CH2CHCH*", "rev-vdW-DF2": [-0.05, 0.9, 3.7, 5.3, 6.4], "r²SCAN+rVV10": [-0.03, 0.95, 3.2, 4.9, 6.1], "optB88-vdW": [-0.02, 0.9, 3.7, 5.3, 6.4], "RPBE": [0.09, 1.02, 2.5, 4.3, 5.6], "bonds_at_the_saddle": "Mo–C 3.18 Å", "log10_prefactor": 13.2}, {"step": "CH2CHCH2* → CH2CHCH* + H*", "times": "2", "rev-vdW-DF2": [-0.37, 0.53, 9.2, 10.0, 10.6], "r²SCAN+rVV10": [-0.41, 0.58, 8.7, 9.6, 10.3], "optB88-vdW": [-0.37, 0.54, 9.1, 9.9, 10.5], "RPBE": [-0.35, 0.57, 8.9, 9.7, 10.4], "bonds_at_the_saddle": "C–H 1.76 Å", "log10_prefactor": 14.7}, {"step": "CH2CHCH* → CHCHCH* + H*", "times": "4", "rev-vdW-DF2": [-0.43, 0.39, 10.3, 10.8, 11.2], "r²SCAN+rVV10": [-0.51, 0.4, 10.2, 10.7, 11.1], "optB88-vdW": [-0.37, 0.41, 10.0, 10.6, 11.0], "RPBE": [-0.35, 0.4, 10.1, 10.7, 11.1], "bonds_at_the_saddle": "C–H 1.53 Å", "log10_prefactor": 14.2}, {"step": "CHCHCH* → C2H2* + CH*", "times": "4", "rev-vdW-DF2": [-1.16, 0.17, 11.2, 11.5, 11.7], "r²SCAN+rVV10": [-1.32, 0.15, 11.5, 11.8, 11.9], "optB88-vdW": [-1.18, 0.18, 11.1, 11.5, 11.7], "RPBE": [-1.22, 0.16, 11.4, 11.6, 11.9], "bonds_at_the_saddle": "C–C 1.84 Å", "log10_prefactor": 13.1}, {"step": "C2H2* → CHC* + H*", "times": "4", "rev-vdW-DF2": [-0.03, 1.07, 3.5, 5.3, 6.5], "r²SCAN+rVV10": [-0.08, 1.12, 3.0, 4.8, 6.1], "optB88-vdW": [-0.01, 1.1, 3.2, 5.0, 6.3], "RPBE": [0.01, 1.12, 3.0, 4.9, 6.2], "bonds_at_the_saddle": "C–H 1.69 Å", "log10_prefactor": 14.7}, {"step": "CHC* → C2* + H*", "times": "4", "rev-vdW-DF2": [-0.15, 1.0, 3.8, 5.5, 6.6], "r²SCAN+rVV10": [-0.21, 1.02, 3.6, 5.3, 6.5], "optB88-vdW": [-0.14, 1.05, 3.3, 5.1, 6.3], "RPBE": [-0.1, 1.05, 3.3, 5.0, 6.3], "bonds_at_the_saddle": "C–H 1.39 Å", "log10_prefactor": 14.3}, {"step": "CH* → C* + H*", "times": "4", "rev-vdW-DF2": [-0.01, 1.11, 2.3, 4.2, 5.5], "r²SCAN+rVV10": [-0.03, 1.18, 1.5, 3.5, 4.9], "optB88-vdW": [0.04, 1.17, 1.6, 3.6, 5.0], "RPBE": [0.16, 1.24, 0.9, 3.0, 4.5], "bonds_at_the_saddle": "C–H 1.53 Å", "log10_prefactor": 13.9}, {"step": "2 C* → C2*", "times": "2", "rev-vdW-DF2": [-0.13, 1.65, -4.3, -1.3, 0.9], "r²SCAN+rVV10": [-0.1, 1.72, -5.0, -1.9, 0.4], "optB88-vdW": [-0.21, 1.57, -3.5, -0.6, 1.4], "RPBE": [-0.35, 1.39, -1.5, 1.1, 2.8], "bonds_at_the_saddle": "C–C 2.06 Å", "log10_prefactor": 13.2}, {"step": "2 H* → H2*, with no saddle by assumption", "times": "10", "note": "Many starts of H2* fell apart as they relaxed on the learned potential PET-MAD, so the simulation lets it split and rejoin with no saddle, beside any path that has one. DFT didn't test that.", "reaction_energy_eV": {"rev-vdW-DF2": 1.01, "r²SCAN+rVV10": 1.13, "optB88-vdW": 0.99, "RPBE": 0.95}}, {"step": "H2* → H2(g)", "times": "10", "rev-vdW-DF2": [0.4, 0.4, 10.5, 11.1, 11.6], "r²SCAN+rVV10": [0.49, 0.49, 9.5, 10.3, 10.9], "optB88-vdW": [0.35, 0.35, 11.0, 11.6, 11.9], "RPBE": [0.21, 0.21, 12.6, 12.8, 13.0], "log10_prefactor": 14.7}, {"step": "MoO(CH2CHCH2)* → MoO* + CH2CHCH2*", "note": "Its lowest proposed path had no saddle. Any further barrier is the height of a pose on that path over the lowest one.", "rev-vdW-DF2": [0.42, 1.17, -0.1, 2.1, 3.6], "r²SCAN+rVV10": [0.42, 1.26, -1.0, 1.3, 3.0], "optB88-vdW": [0.45, 1.18, -0.2, 2.0, 3.5], "RPBE": [0.53, 1.29, -1.3, 1.1, 2.8], "log10_prefactor": 12.4}, {"step": "MoO* → Mo(s) + O*, as at a kink, with no saddle by assumption", "reaction_energy_eV": {"rev-vdW-DF2": -1.58, "r²SCAN+rVV10": -1.63, "optB88-vdW": -1.51, "RPBE": -1.52}}, {"step": "Mo(CH2CHCH2)* + O* → MoO(CH2CHCH2)*", "rev-vdW-DF2": [-0.08, 0.78, 4.7, 6.2, 7.3], "r²SCAN+rVV10": [-0.11, 0.81, 4.4, 6.0, 7.1], "optB88-vdW": [-0.12, 0.72, 5.4, 6.8, 7.8], "RPBE": [-0.2, 0.62, 6.5, 7.7, 8.6], "bonds_at_the_saddle": "Mo–O 2.81 Å", "log10_prefactor": 13.1}]}, {"dose": "O2", "sum": "12 O2(g) + 6 C2* → 12 CO2(g)", "steps": [{"step": "O2(g) → O2*", "times": "12", "rev-vdW-DF2": [-1.65, 0.0, 5.2, 5.1, 5.1], "r²SCAN+rVV10": [-1.42, 0.0, 5.2, 5.1, 5.1], "optB88-vdW": [-1.7, 0.0, 5.2, 5.1, 5.1], "RPBE": [-1.24, 0.0, 5.2, 5.1, 5.1]}, {"step": "O2* → 2 O*, with no saddle by assumption", "times": "12", "note": "Many starts of O2* fell apart as they relaxed on the learned potential PET-MAD, so the simulation lets it split and rejoin with no saddle, beside any path that has one. DFT didn't test that.", "reaction_energy_eV": {"rev-vdW-DF2": -6.85, "r²SCAN+rVV10": -7.38, "optB88-vdW": -6.89, "RPBE": -6.29}}, {"step": "C2* + O* → CCO*", "times": "6", "rev-vdW-DF2": [2.17, 2.7, -15.2, -10.2, -6.7], "r²SCAN+rVV10": [2.36, 2.87, -17.0, -11.7, -8.0], "optB88-vdW": [2.22, 2.74, -15.7, -10.6, -7.0], "RPBE": [1.98, 2.7, -15.2, -10.2, -6.7], "bonds_at_the_saddle": "C–O 1.58 Å", "log10_prefactor": 13.5}, {"step": "CCO* → CO* + C*", "times": "6", "rev-vdW-DF2": [-0.3, 0.84, 4.9, 6.4, 7.5], "r²SCAN+rVV10": [-0.37, 0.89, 4.4, 6.1, 7.2], "optB88-vdW": [-0.3, 0.79, 5.4, 6.9, 7.9], "RPBE": [-0.23, 0.64, 7.0, 8.2, 9.1], "bonds_at_the_saddle": "C–C 1.78 Å", "log10_prefactor": 13.9}, {"step": "C* + O* → CO*", "times": "6", "rev-vdW-DF2": [1.73, 2.56, -13.8, -9.0, -5.7], "r²SCAN+rVV10": [1.88, 2.79, -16.1, -11.0, -7.4], "optB88-vdW": [1.71, 2.54, -13.5, -8.8, -5.5], "RPBE": [1.4, 2.42, -12.3, -7.8, -4.7], "bonds_at_the_saddle": "C–O 1.88 Å", "log10_prefactor": 13.5}, {"step": "CO* + O* → CO2*", "times": "12", "rev-vdW-DF2": [1.47, 1.74, -5.9, -2.7, -0.4], "r²SCAN+rVV10": [1.56, 1.86, -7.2, -3.8, -1.3], "optB88-vdW": [1.51, 1.76, -6.1, -2.8, -0.5], "RPBE": [1.58, 1.77, -6.2, -2.9, -0.6], "bonds_at_the_saddle": "C–O 1.66 Å", "log10_prefactor": 12.6}, {"step": "CO2* → CO2(g)", "times": "12", "rev-vdW-DF2": [1.55, 1.55, 0.1, 3.0, 5.0], "r²SCAN+rVV10": [1.77, 1.77, -2.2, 1.0, 3.3], "optB88-vdW": [1.54, 1.54, 0.2, 3.1, 5.1], "RPBE": [0.58, 0.58, 10.5, 11.6, 12.3], "log10_prefactor": 16.7}]}]}, "competing_reactions": {"fastest_steps_of_each_reactant_and_ligand": {"Mo(CH2CHCH2)4*": [{"step": "Mo(CH2CHCH2)4* → Mo(CH2CHCH2)3(CH2CHCH)* + H*", "values": "as above"}, {"step": "Mo(CH2CHCH2)4* → Mo(CH2CHCH2)3* + CH2CHCH2*", "rev-vdW-DF2": [-4.38, 0.66, 5.3, 6.6, 7.6], "r²SCAN+rVV10": [-4.62, 0.64, 5.5, 6.8, 7.8], "optB88-vdW": [-4.08, 0.55, 6.5, 7.6, 8.4], "RPBE": [-3.48, 0.44, 7.7, 8.6, 9.3], "bonds_at_the_saddle": "Mo–C 2.67 Å", "log10_prefactor": 12.5}, {"step": "Mo(CH2CHCH2)4* + O* → Mo(CH2CHCH2)3(CH2CHCH)* + OH*", "rev-vdW-DF2": [-3.3, 1.22, -0.8, 1.5, 3.0], "r²SCAN+rVV10": [-3.5, 1.38, -2.5, 0.0, 1.8], "optB88-vdW": [-2.99, 1.28, -1.4, 0.9, 2.6], "RPBE": [-2.06, 1.51, -3.8, -1.1, 0.9], "bonds_at_the_saddle": "C–H 1.53 Å, H–O 1.24 Å", "log10_prefactor": 12.2}, {"step": "Mo(CH2CHCH2)4* → Mo(CH2CHCH2)4(g)", "rev-vdW-DF2": [2.42, 2.42, -12.2, -7.2, -3.6], "r²SCAN+rVV10": [2.95, 2.95, -17.9, -11.8, -7.6], "optB88-vdW": [2.16, 2.16, -9.5, -4.9, -1.7], "RPBE": [0.26, 0.26, 10.7, 11.8, 12.5], "log10_prefactor": 14.1}], "O2*": [{"step": "O2* → 2 O*", "rev-vdW-DF2": [-6.85, 0.08, 11.6, 11.7, 11.8], "r²SCAN+rVV10": [-7.38, 0.05, 11.9, 12.0, 12.1], "optB88-vdW": [-6.89, 0.08, 11.6, 11.8, 11.9], "RPBE": [-6.29, 0.14, 11.0, 11.2, 11.4], "bonds_at_the_saddle": "O–O 1.30 Å", "log10_prefactor": 12.4}, {"step": "O2* → O2(g)", "rev-vdW-DF2": [1.65, 1.65, -1.2, 1.7, 3.7], "r²SCAN+rVV10": [1.42, 1.42, 1.2, 3.7, 5.4], "optB88-vdW": [1.7, 1.7, -1.8, 1.2, 3.3], "RPBE": [1.24, 1.24, 3.1, 5.3, 6.8], "log10_prefactor": 16.2}], "H2*": [{"step": "H2* → 2 H*", "rev-vdW-DF2": [-1.01, 0.07, 12.9, 12.9, 13.0], "r²SCAN+rVV10": [-1.13, 0.05, 13.0, 13.1, 13.1], "optB88-vdW": [-0.99, 0.09, 12.7, 12.8, 12.8], "RPBE": [-0.95, 0.07, 12.9, 12.9, 12.9], "bonds_at_the_saddle": "H–H 1.02 Å", "log10_prefactor": 13.5}, {"step": "H2* → H2(g)", "values": "as above"}], "CH2CHCH2*": [{"step": "CH2CHCH2* → CH2CHCH* + H*", "values": "as above"}, {"step": "CH2CHCH2* + O* → CH2CHCH* + OH*", "rev-vdW-DF2": [0.74, 1.36, -0.3, 2.0, 3.7], "r²SCAN+rVV10": [0.76, 1.41, -0.9, 1.5, 3.3], "optB88-vdW": [0.75, 1.43, -1.1, 1.4, 3.2], "RPBE": [0.76, 1.41, -0.9, 1.6, 3.3], "bonds_at_the_saddle": "C–H 1.55 Å, H–O 1.22 Å", "log10_prefactor": 14.0}]}, "the_precursor_alone": {"about": "One dose and purge of the precursor on the clean face at 400 °C, in rev-vdW-DF2's simulation.", "gases_given_off_less_taken_up_per_nm2": {"H2(g)": 12, "Mo(CH2CHCH2)4(g)": -1.2}, "left_on_each_nm2": {"C2*": 6.6, "C*": 0.89}, "one_of_its_routes": "Mo(CH2CHCH2)4(g) → Mo(s) + 10 H2(g) + 6 C2*", "steps": [{"step": "Mo(CH2CHCH2)4(g) → Mo(CH2CHCH2)4*", "values": "as above"}, {"step": "Mo(CH2CHCH2)4* → Mo(CH2CHCH2)3(CH2CHCH)* + H*", "values": "as above"}, {"step": "Mo(CH2CHCH2)3(CH2CHCH)* → Mo(CH2CHCH2)3* + CH2CHCH*", "values": "as above"}, {"step": "Mo(CH2CHCH2)3* → Mo(CH2CHCH2)2* + CH2CHCH2*", "values": "as above"}, {"step": "Mo(CH2CHCH2)2* → Mo(CH2CHCH2)(CH2CHCH)* + H*", "values": "as above"}, {"step": "Mo(CH2CHCH2)(CH2CHCH)* → Mo(CH2CHCH2)* + CH2CHCH*", "values": "as above"}, {"step": "Mo(CH2CHCH2)* → Mo* + CH2CHCH2*", "rev-vdW-DF2": [-0.13, 0.54, 6.8, 7.8, 8.5], "r²SCAN+rVV10": [-0.14, 0.53, 6.8, 7.8, 8.5], "optB88-vdW": [-0.15, 0.51, 7.0, 8.0, 8.6], "RPBE": [-0.2, 0.51, 7.0, 8.0, 8.6], "bonds_at_the_saddle": "Mo–C 3.01 Å", "log10_prefactor": 12.5}, {"step": "CH2CHCH2* → CH2CHCH* + H*", "times": "2", "values": "as above"}, {"step": "CH2CHCH* → CHCHCH* + H*", "times": "4", "values": "as above"}, {"step": "CHCHCH* → C2H2* + CH*", "times": "4", "values": "as above"}, {"step": "C2H2* → CHC* + H*", "times": "4", "values": "as above"}, {"step": "CHC* → C2* + H*", "times": "4", "values": "as above"}, {"step": "CH* → C* + H*", "times": "4", "values": "as above"}, {"step": "2 C* → C2*", "times": "2", "values": "as above"}, {"step": "2 H* → H2*, with no saddle by assumption", "times": "10", "values": "as above"}, {"step": "H2* → H2(g)", "times": "10", "values": "as above"}, {"step": "Mo* → Mo(s)", "reaction_energy_eV": {"rev-vdW-DF2": -1.12, "r²SCAN+rVV10": -1.18, "optB88-vdW": -1.03, "RPBE": -0.99}}]}, "by_thermodynamics": {"about": "Each reactant's most favourable overall reaction by itself or with the film, whatever its rate, among the calculated solids and this network's gases, by rev-vdW-DF2's free energy at 300 °C.", "Mo(CH2CHCH2)4": {"reaction": "23 Mo(s) + Mo(CH2CHCH2)4(g) → 12 Mo2C(s) + 10 H2(g)", "electronic energy, and free energy at 200, 300 and 400 °C with each gas at 1 bar, in eV": {"rev-vdW-DF2": [-7.78, -15.34, -16.41, -17.52], "r²SCAN+rVV10": [-6.24, -13.8, -14.87, -15.99], "optB88-vdW": [-7.06, -14.62, -15.69, -16.8], "RPBE": [-4.87, -12.42, -13.49, -14.61]}, "agreement": "The functionals agree on the sign at 300 °C, where they differ by up to 2.92 eV, or 19% of its mean size."}, "O2": {"reaction": "Mo(s) + O2(g) → MoO2(s)", "electronic energy, and free energy at 200, 300 and 400 °C with each gas at 1 bar, in eV": {"rev-vdW-DF2": [-6.27, -5.32, -5.13, -4.94], "r²SCAN+rVV10": [-6.48, -5.53, -5.34, -5.15], "optB88-vdW": [-6.56, -5.61, -5.42, -5.23], "RPBE": [-5.19, -4.23, -4.04, -3.86]}, "agreement": "The functionals agree on the sign at 300 °C, where they differ by up to 1.38 eV, or 28% of its mean size."}, "H2": "none"}, "decomposition_in_the_gas": {"method": "Single points in Gaussian bases in our DFT code, on PBE0-D3(BJ) structures, for the single steps that a search with the learned potential OrbMol-v2 found likeliest. Saddles have transition-state theory's rates, and bonds that break without one a ceiling, from rejoining at every collision. The rates are for 10 Pa of the vapour in 100 Pa of N2, and are forward ones alone, so less is lost where the products rejoin. Surfaces, chains and routes of several steps aren't counted, and can be far faster. Against 5 measured rates of silanes' and aluminium alkyls' eliminations at high pressure, the rates were off by a mean factor of 18.1 in ωB97M-V, 19.8 in PBE0-D3(BJ) and 86.0 in r²SCAN-D4. As free-energy barriers, in ωB97M-V, 8 differences between them of over 0.2 eV (0.68 on average) were 29% off, and 100% had the right sign. So ωB97M-V missed our pass mark (tenfold, with differences under 50% off and 85% right in sign). No transition metal's rate was checked, nor the slowing at low pressure. These rates aren't in the simulation.", "Mo(CH2CHCH2)4": {"fastest_at_400_°C": "Mo(CH2CHCH2)4 → Mo(CH2CHCH2)3 + CH2CHCH2", "doubts": ["Some of these results are doubtful; see the notes after them."], "log10 of a ceiling on the calculated channels' forward rate per second at 200, 300 and 400 °C": {"ωB97M-V": [0.5, 4.2, 6.1], "PBE0-D3(BJ)": [1.8, 5.1, 6.3], "r²SCAN-D4": [3.1, 5.7, 6.5], "ωB97M(2)": [-4.4, 0.2, 3.4], "CCSD(T)": [-3.0, 1.3, 4.3]}, "notes_on_the_results": {"doubts": ["ωB97M-V's energy of Mo(CH2CHCH2)4 → Mo(CH2CHCH2)3 + CH2CHCH2 is 32 kJ/mol below CCSD(T)'s 255 (both electronic), so the main value is unsure.", "The energy of Mo(CH2CHCH2)4 → Mo(CH2CHCH2)3 + CH2CHCH2 by ωB97M(2) lies 44 kJ/mol outside the other functionals' 199 to 223 (all electronic). Either side may be wrong."]}}, "O2": {"fastest_at_400_°C": "O2 → 2 O", "log10 of a ceiling on the calculated channels' forward rate per second at 200, 300 and 400 °C": {"ωB97M-V": [-48.3, -38.7, -32.0], "PBE0-D3(BJ)": [-49.1, -39.4, -32.5], "r²SCAN-D4": [-51.4, -41.2, -34.1], "ωB97M(2)": [-47.9, -38.4, -31.7], "CCSD(T)": [-45.8, -36.6, -30.2]}}, "H2": {"fastest_at_400_°C": "H2 → 2 H", "log10 of a ceiling on the calculated channels' forward rate per second at 200, 300 and 400 °C": {"ωB97M-V": [-39.8, -31.6, -25.8], "PBE0-D3(BJ)": [-38.0, -30.1, -24.5], "r²SCAN-D4": [-39.4, -31.3, -25.6], "ωB97M(2)": [-39.8, -31.6, -25.8], "CCSD(T)": [-40.2, -31.9, -26.1]}}}}, "simulated_growth": {"about": "Simulated every 25 °C. Growth is the metal's atoms a nm² in the last cycle, and counts from 0.15. It's unlimited, as in chemical vapour deposition, if it's over 30 or if a dose of the precursor by itself still deposits over a quarter as much after 200 to 1,900 s of it, on the shared steps, which lack any traps or routes that this cycle's add. That deposit may then still be changing, by tenfold or more. What one reactant deposits otherwise is named at about that share, and etching is a net loss of the metal. Such rates assume an endless supply of gas. Self-limited growth needn't be saturated, since the cycle may clear the residues that stop a reactant by itself. A window is where growth is self-limited, the metal's share of the deposit is within 9 at.% of the film's, the precursor doesn't go on depositing with its residues, and no foreign solid is named. One is named only if it's favoured at the end of every dose (in unlimited growth, of the precursor's), among the elements and the incomplete set of compounds, nearly all binary, that were calculated. The face also has to hold over one atom a nm² of each of its foreign elements, even if only in whole ligands, so a solid may be favoured within a window too. Of several, the one that gains most for each of its atoms is named, though another may be more stable. Where the cycles swing, and no solid passes that test in all of them, one that passes it in over half of them is named. All four functionals put every checked deposition from a halide, a carbonyl or RuO4 too far uphill, by about half of its enthalpy's mean size, so a lack of growth, or etching, may be false even where they agree.", "doubt": "As the precursor lands, a ligand already lets go of much of its hold on the metal, so its binding includes that, and its first barriers aren't those of the whole molecule. Whether a search finds such a form is partly chance, and can make similar precursors' binding differ by over 2 eV. The precursor's carbon has no sink in the model's main runs, so any that stays shuts the face, and limits the growth by assumption. A lack of deposition by the precursor alone, or a window's upper end, is therefore no sign that it's stable. In the other limit, if its carbon can also become graphite with no barrier, which may be too easy, the precursor alone first goes on depositing at 225 °C in rev-vdW-DF2. Only bare C atoms and chains become graphite, so any other fragments can jam the face, and delay that by over 100 K. Near or below the simulated amounts of O*, DFT's layers rebuild the face or react, so their saturation is unsure, and a real face may go on reacting. Whether rev-vdW-DF2 has a window rests on which adsorbates are assumed to crowd each other.", "rev-vdW-DF2": {"outcomes": {"50 to 300 °C": "no growth of Mo, with solid MoO2 favoured", "325 to 650 °C": "self-limited growth"}, "°C": [100, 150, 200, 250, 300, 350, 400], "Mo in a cycle": [0, 0, 0, 0, 0, 0.86, 1.2], "Mo from the precursor alone, with no sink for its carbon": [0, 0, 0, 0, 0, 0, 0], "Mo from the precursor alone, if its residues can form solids, and its carbon graphite, with no barrier": [0, 0, 0.084, 1.9, 22, 280, 2600], "still_changing_in_the_last_cycle": "300 to 325 °C", "earlier_cycles_that_did_grow_where_the_last_doesn't,_if_ten_or_more": {"250 °C": 17, "275 °C": 56, "300 °C": 76}, "C left in broken ligands by its first dose": [3.5, 3.6, 4.3, 13, 14, 14, 14], "at_300_°C_where_the_cycles_give_no_growth": {"left_on_each_nm2": {"O*": 14, "MoO(CH2CHCH2)*": 2.9}, "most_limiting_step": "The face is still slowly filling with C, of which the doses remove less than they bring."}}, "r²SCAN+rVV10": {"outcomes": {"50 to 300 °C": "no growth of Mo, with solid MoO2 favoured", "325 °C": "no growth of Mo", "350 to 650 °C": "self-limited growth"}, "°C": [100, 150, 200, 250, 300, 350, 400], "Mo in a cycle": [0, 0, 0, 0, 0, 0.41, 1.1], "Mo from the precursor alone, with no sink for its carbon": [0, 0, 0.027, 0, 0, 0, 0], "Mo from the precursor alone, if its residues can form solids, and its carbon graphite, with no barrier": [0, 0, 0.06, 0.4, 4.0, 46, 490], "still_changing_in_the_last_cycle": "300 to 375 °C", "earlier_cycles_that_did_grow_where_the_last_doesn't,_if_ten_or_more": {"275 °C": 19, "300 °C": 67, "325 °C": 95}, "where_the_layer_swings_from_cycle_to_cycle_so_that_the_last_ones'_mean_is_given": "100 to 125 °C", "C left in broken ligands by its first dose": [3.8, 4.1, 4.9, 7.4, 14, 14, 14], "at_325_°C_where_the_cycles_give_no_growth": {"left_on_each_nm2": {"O*": 14, "MoO(CH2CHCH2)*": 2.5}, "most_limiting_step": "None was confirmed. Making 2 OH* → H2O* + O* ten times faster both ways raises the growth a few cycles later from 0.034 to 0.07, the most of 2 tried that pile up no residue, but that gain fades. Over the last 20 of 200 more cycles the mean growth is 5.4e-05 with that haste, and 6.1e-07 without. No other step was followed so long."}}, "optB88-vdW": {"outcomes": {"50 to 325 °C": "no growth of Mo, with solid MoO2 favoured", "350 °C": "self-limited growth, with solid MoO2 favoured", "375 to 650 °C": "self-limited growth"}, "°C": [100, 150, 200, 250, 300, 350, 400], "Mo in a cycle": [0, 0, 0, 0, 0, 0.22, 1.2], "Mo from the precursor alone, with no sink for its carbon": [0.0094, 0, 0, 0, 0, 0, 0], "Mo from the precursor alone, if its residues can form solids, and its carbon graphite, with no barrier": [0.022, 0.072, 1.7, 22, 380, 4200, 31000], "still_changing_in_the_last_cycle": "350 °C", "earlier_cycles_that_did_grow_where_the_last_doesn't,_if_ten_or_more": {"300 °C": 14, "325 °C": 58}, "where_the_layer_swings_from_cycle_to_cycle_so_that_the_last_ones'_mean_is_given": "75 °C", "C left in broken ligands by its first dose": [4.6, 5.9, 12, 13, 14, 14, 14], "at_325_°C_where_the_cycles_give_no_growth": {"left_on_each_nm2": {"O*": 14, "MoO(CH2CHCH2)*": 2.9}, "most_limiting_step": "The face is still slowly filling with C, of which the doses remove less than they bring."}}, "RPBE": {"outcomes": {"50 to 300 °C": "no growth of Mo, with solid Mo4O11 favoured", "325 to 650 °C": "self-limited growth"}, "°C": [100, 150, 200, 250, 300, 350, 400], "Mo in a cycle": [0, 0, 0, 0, 0, 0.82, 0.92], "Mo from the precursor alone, with no sink for its carbon": [0, 0, 0, 0, 0, 0, 0], "Mo from the precursor alone, if its residues can form solids, and its carbon graphite, with no barrier": [0.081, 0.13, 0.21, 0.32, 0.45, 0.63, 0.85], "still_changing_in_the_last_cycle": "325 °C", "earlier_cycles_that_did_grow_where_the_last_doesn't,_if_ten_or_more": {"300 °C": 41}, "C left in broken ligands by its first dose": [7.8, 7.1, 7.8, 9.0, 11, 11, 11], "at_300_°C_where_the_cycles_give_no_growth": {"left_on_each_nm2": {"O*": 14, "MoO(CH2CHCH2)*": 2.9}, "most_limiting_step": "2 OH* → H2O* + O*, in the dose and purge of H2. Its barrier on the bare face is 0.52 eV. Made ten times faster both ways, it raises the growth a few cycles later from 3.5e-07 to 1.6e-05, the most of 2 tried that pile up no residue. Over the last 20 of 200 more cycles the mean growth is 1.6e-05 with that haste, and 3.2e-07 without."}}, "rev-vdW-DF2, if every adsorbate crowds every other": {"50 °C": "no growth of Mo", "75 to 200 °C": "no growth of Mo, with solid C favoured", "225 to 650 °C": "no growth of Mo, with solid MoO2 favoured"}}, "one_simulated_cycle": {"about": "Cycle 26 of rev-vdW-DF2's simulation at 375 °C, on each nm². Only the largest amounts are given.", "doses": [{"dose": "Mo(CH2CHCH2)4", "gases_given_off_less_taken_up": {"H2(g)": 12, "Mo(CH2CHCH2)4(g)": -1.2, "CO(g)": 0.026}, "left_after_its_purge": {"O*": 14, "C2*": 6.5, "C*": 0.89}}, {"dose": "O2", "gases_given_off_less_taken_up": {"O2(g)": -15, "CO2(g)": 14, "CO(g)": 0.046}, "left_after_its_purge": {"O*": 16}}, {"dose": "H2", "gases_given_off_less_taken_up": {"H2O(g)": 1.2, "H2(g)": -1.2}, "left_after_its_purge": {"O*": 14}}]}, "simulated_window_up_to_400_°C": {"rev-vdW-DF2": "325 to 400 °C", "r²SCAN+rVV10": "350 to 400 °C", "optB88-vdW": "375 to 400 °C", "RPBE": "325 to 400 °C", "agreement": "All have one, and share 375 to 400 °C.", "rev-vdW-DF2, if every adsorbate crowds every other": "none", "rev-vdW-DF2, if the steps whose tops weren't found have no barrier": "325 to 400 °C", "what the precursor's own deposition leaves of each window if its carbon can also become graphite with no barrier": {"rev-vdW-DF2": "none", "r²SCAN+rVV10": "none", "optB88-vdW": "none", "RPBE": "none"}, "caveat": "Within rev-vdW-DF2's window, a long dose of the precursor by itself favours solid C. It might go on decomposing on that solid, which the model can't show, so a real window may end far lower.", "solids_within_a_cycle": "At 375 °C rev-vdW-DF2 favours solid C after Mo(CH2CHCH2)4, by 0.47 eV an atom; and MoO2 after O2, by 1.53 eV an atom; and MoO2 after H2, by 0.13 eV an atom. The model keeps such atoms on top, for another dose to remove, so a real film may be less pure, or that solid.", "self-limited growth, without the window's other conditions": {"rev-vdW-DF2": "325 to 400 °C", "r²SCAN+rVV10": "350 to 400 °C", "optB88-vdW": "350 to 400 °C", "RPBE": "325 to 400 °C"}}}